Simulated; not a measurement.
{"formula": "ThC", "space_group": "Fm-3m", "property": "relaxed structure and ground state", "method": {"name": "PBE0", "program": "dft", "in_general": "The crystal is relaxed with density functional theory in a plane-wave PAW code, using PBE0, a hybrid functional with a quarter of exact exchange, with spin. DFT starts from a learned potential's guess (PET-MAD or PET-OMat) where that lies near the starting structure, and from the starting structure too where the guess goes far. A few collinear magnetic orders are tried wherever a moment survives, and the relaxation keeps the starting symmetry unless such an order lowers it. All this is at 0 K, for perfectly ordered crystals, without zero-point energy, spin–orbit coupling, a Hubbard U or long-range dispersion forces. Here r²SCAN relaxes each crystal first and searches its magnetic orders. PBE0 then relaxes it again on a coarser k-mesh, and its energy is corrected to the usual mesh by the change that r²SCAN shows between the two. In HSE06, where we tested it, that leaves an error of about 2 meV per atom in an insulator, and up to 20 in a metal. Where both functionals give a crystal no moments and a gap of over 0.15 eV, and r²SCAN shows that the coarser mesh displaces its structure, that is corrected in the same way."}, "notes": ["Thorium has no stable isotope, so this crystal is radioactive.", "PBE0 began from r²SCAN's result, and ran on a coarser k-mesh. Its energy is corrected to the usual mesh by the change that r²SCAN shows between the two, which in a metal leaves it uncertain by 5 to 20 meV per atom."], "values": {"volume_Å3_per_atom": 19.25, "density_g_per_cm3": 10.53, "formation_energy_eV_per_atom": -0.403, "band_gap_eV": 0.0, "magnetic_order": "none"}, "structure": {"cell": {"a": 5.36}, "sites": [["Th", "4a", 0, 0, 0], ["C", "4b", 0.5, 0.5, 0.5]], "relaxed_in": "PBE0", "starting_structure": "a calculated one from the Materials Project", "before_relaxation": {"space_group": "Fm-3m", "cell": {"a": 5.363}, "sites": [["Th", "4a", 0, 0, 0], ["C", "4b", 0.5, 0.5, 0.5]]}}, "notes_on_the_results": {"notes": ["Relaxed ThC: space group Fm-3m, 2 atoms in the primitive cell, 19.25 Å³ per atom, 10.53 g/cm³", "Neighbours: Th has 6 C at 2.68 Å and 12 Th at 3.79 Å [ThC₆ octahedron]. C has 6 Th at 2.68 Å.", "Formation energy: −0.403 eV per atom, from fcc Th (space group Fm-3m) and graphite (space group P6_3/mmc).", "Magnetism: no moments. No lower state with moments came from a search in r²SCAN.", "r²SCAN had relaxed the crystal to 19.29 Å³ per atom.", "Band gap (PBE0): none, so it is a metal."]}, "run_times": {"this_calculation": ["r²SCAN single point, 6 runs (2 atoms): from 3 s (11×11×11 k-mesh, light settings) to 5 s (11×11×11 k-mesh, spin-polarised, light settings) on 4 vCPUs (AMD EPYC), summing to 23 s.", "r²SCAN relaxation, 2 runs (2 atoms, 4 steps): 5 s (14×14×14 k-mesh) and 7 s (5,488 k-points) on 4 vCPUs (AMD EPYC).", "PBE0 relaxation (2 atoms, 11×11×11 k-mesh, 4 steps): 1.8 min on 16 vCPUs (Intel Xeon).", "Together these used 31 vCPU-minutes."]}}